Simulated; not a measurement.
{"formula": "AsSe2", "space_group": "C2", "property": "point defect", "of": {"defect": "Sb on Se's site", "site": ["Se", "4c", 0.0333, 0.2789, 0.932]}, "method": {"name": "HSE06 supercell at one k-point, with the atoms held where r²SCAN+rVV10 left them after a search in PBEsol, and corrected for its size", "program": "VASP 6.6.1, with our DFT code for the band gap and the permittivities, and pydefect 0.10.1 for the correction", "known_error": "Only two deep acceptors' levels were checked, which were 0.06 and 0.13 eV deeper than measured."}, "notes": ["Only the nearest neighbours are listed, so longer bonds may be left out.", "The remaining notes are on the crystal's structure and ground state.", "The gap in r²SCAN+rVV10 is typically 20 to 30% too narrow, by our tests."], "caution": "Some of these results are doubtful; see the notes after them.", "structure": {"cell": {"a": 15.449, "b": 4.167, "c": 11.925, "beta": 124.1}, "sites": [["As", "4c", 0.1322, 0, 0.4403], ["As", "4c", 0.1841, 0.9133, 0.059], ["Se", "4c", 0.0333, 0.2789, 0.932], ["Se", "4c", 0.0916, 0.3678, 0.5662], ["Se", "4c", 0.168, 0.7924, 0.8515], ["Se", "4c", 0.2039, 0.3793, 0.3512]], "relaxed_in": "r²SCAN+rVV10", "starting_structure": "a calculated one from the Alexandria database"}, "values": {"host_band_gap_eV": 1.77, "stable_charges": [1, 0, -1], "transition_levels": [{"charges": "+1/0", "above_valence_band_eV": 0.57, "below_conduction_band_eV": 1.2}, {"charges": "0/-1", "above_valence_band_eV": 0.79, "below_conduction_band_eV": 0.98}]}, "ground_state": {"method": "r²SCAN+rVV10", "program": "our DFT code", "energy_above_hull_meV_per_atom": 15, "magnetic_order": "none"}, "notes_on_the_results": {"notes": ["Charges from +1 to −1 were calculated, in a supercell of 48 atoms whose images lie 9.9 Å apart. There, at one mean-value k-point, away from Γ, VASP relaxed nine defect structures with PBEsol, and then, with r²SCAN+rVV10, the best at each charge that the defect held. A relaxation stops, often at its first step in the second functional, once it is predicted to gain under 4 meV more in the first or 8 meV in the second, and that gain is counted. One that runs out of steps may have up to 50 meV left. The size correction (after Kumagai and Oba) uses a static permittivity of 7.4 to 18.3 by axis. Of three sites it is on the one that is lowest at a charge of −1, by 0.07 and 0.26 eV in PBEsol. Its other charges were started only there, and on another site its levels may differ. Of the four sites that Se has, only three were calculated.", "VASP then ran HSE06 on three of the defect's structures and on the perfect cell, with the atoms held. Those are the states that were stable in r²SCAN or might become so, and the hybrid hasn't tested any other charge. The valence-band top is the perfect cell's highest level, moved by r²SCAN's step from its k-point to the true top, and the gap of 1.8 eV is HSE06's by our DFT code.", "As the Fermi level rises through the gap, the defect's charge goes from +1 to 0, then −1. (+1/0) lies 0.57 eV above the valence-band top and 1.20 eV below the conduction-band bottom. (0/−1) lies 0.79 eV above the valence-band top and 0.98 eV below the conduction-band bottom.", "Counting from the valence-band top, the study from r²SCAN+rVV10's energies, in the same gap, has (+1/0) at 0.45 eV; (0/−1) at 0.69 eV.", "At a charge of −1, it has 1 Se at 2.61 Å and 2 As at 2.68 to 2.81 Å, where Se had 1 Se at 2.36 Å and 1 As at 2.47 Å, and lies 0.3 Å off the site. At a charge of 0, with one unpaired electron and 49% of the atoms' spin on one Sb, it has 1 Se at 2.61 Å and 1 As at 2.69 Å, where Se had 1 Se at 2.36 Å and 1 As at 2.47 Å. At a charge of +1, it has 3 Se at 2.68 to 3.06 Å and 1 As at 2.70 Å, where Se had 1 Se at 2.36 Å and 1 As at 2.47 Å, and lies 0.7 Å off the site.", "The charge 0 is stable by only 0.11 eV, which is within this method's error, so it may not be stable at all."]}, "run_times": {"this_property": ["Our DFT code, r²SCAN single point, 2 runs (12 atoms): 17 s (36 k-points) and 41 s (120 k-points) on 4 vCPUs (AMD EPYC).", "Our DFT code, r²SCAN single point with band energies (12 atoms, 36 k-points, bands at 84 k-points): 17 s on 16 vCPUs (AMD EPYC).", "Our DFT code, r²SCAN single point with band energies, 4 runs (12 atoms): from 14 s (36 k-points, bands at 15 k-points) to 25 s (81 k-points, bands at 4 k-points) on 4 vCPUs (AMD EPYC), summing to 78 s.", "Our DFT code, HSE06 single point with band energies (12 atoms, 54 k-points, bands at 6 k-points): 4.5 min on 16 vCPUs (AMD EPYC).", "Our DFT code, r²SCAN DFPT Γ-point phonons, permittivity and Born charges with their ground state (12 atoms, 80 k-points, further k-points of its own for the field's response): 1.8 min on 16 vCPUs (AMD EPYC).", "pydefect, finite-size charge corrections, 10 runs: 2 to 3 s each on 4 vCPUs (AMD EPYC), summing to 26 s.", "Its runs, timed or not, include those on the perfect crystal, and the semilocal search for the defect's structures."]}}